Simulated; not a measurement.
{"formula": "V3Mo3Sb2", "space_group": "R32", "property": "surface energy and work function", "of": {"face": "(1 1 -2 0)", "terminations": ["2 V, with VMo at 0.85 Å beneath it as cut", "2 Sb, with 2 Mo at 0.87 Å beneath it as cut"]}, "method": {"name": "r²SCAN on a slab", "program": "dft", "known_error": "In our r²SCAN tests, work functions were 0.2 eV too low on average and up to 0.7 (37 faces of 16 crystals), and five elements' mean surface energies within 21% of measurement; compounds' are untested."}, "notes": ["The surface stress is rough: in our test on one face of a metal, it went from 0.8 to 1.9 N/m with the mesh and the thickness.", "The cut breaks 22.7 V–Sb (2.75 to 2.79 Å), 17.0 V–Mo (2.50 to 3.08 Å), 11.4 Mo–Sb (2.79 to 2.83 Å), 5.7 Mo–Mo (3.03 Å) and 5.7 V–V (3.11 Å) bonds per nm², for the two new faces together.", "The slab's two sides differ, so its energy and stress are their means, and any pair of numbers is in the order of the terminations.", "The slab is bare and stoichiometric. A learned potential (PET-OMat) chose its cut and starting positions, from which r²SCAN relaxed it, with its middle held. A reconstruction may have been missed, and no other thickness was tried.", "The values leave out spin–orbit coupling."], "values": {"mean_surface_energy_J_per_m2": 2.18, "work_function_eV": [3.72, 4.56], "mean_tensile_surface_stress_averaged_over_directions_N_per_m": 3.9, "outer_atoms_move_out_from_slab_middle_A": [{"V": -0.13}, {"Sb": 0.06}]}, "structure": {"cell": {"a": 7.067, "c": 8.635}, "sites": [["V", "9d", 0.2537, 0, 0], ["Mo", "9e", 0.7528, 0, 0.5], ["Sb", "6c", 0, 0, 0.2422]], "relaxed_in": "r²SCAN", "starting_structure": "a guess, made by putting other elements into another crystal's structure, and relaxing or resizing it with learned potentials", "slab": {"atoms": 24, "thickness_A": 10.6, "surface_cell": {"a": 4.99, "b": 7.06, "gamma": 90.1}}}, "ground_state": {"method": "r²SCAN", "program": "dft", "energy_above_hull_meV_per_atom": 35, "magnetic_order": "none"}, "notes_on_the_results": {"notes": ["Another cut of this face gives 2.21 J/m², as the mean of its two sides."]}, "run_times": {"this_property": ["The learned potential PET-OMat, first guess at the structure, which DFT may not use (8 atoms): 7 s on 4 vCPUs (AMD EPYC).", "The learned potential PET-OMat, screening and relaxations of candidate slabs, 3 runs (at most 112 atoms): from 46 s (1 face) to 3.5 min (12 faces) on 16 vCPUs (AMD EPYC), summing to 5.0 min.", "r²SCAN relaxation in a fixed cell, 5 runs (cell with vacuum): from 52 s (24 atoms, 48 k-points, 8 steps) to 2.5 min (48 atoms, 36 k-points, 6 steps) on 16 vCPUs, summing to 8.3 min.", "r²SCAN single point, 8 runs: from 51 s (8 atoms, 1,672 k-points) to 2.9 min (48 atoms, 64 k-points, cell with vacuum) on 16 vCPUs (Intel Xeon), summing to 12 min.", "r²SCAN single point (8 atoms, 1,573 k-points): 95 s on 4 vCPUs (Intel Xeon).", "Together these used 6.8 vCPU-hours.", "These runs were for 5 cuts of its faces together."]}}